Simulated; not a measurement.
{"formula": "Hg2TcF5", "space_group": "C2/m", "property": "magnetic ordering temperature, exchange couplings and magnons", "method": {"name": "r²SCAN linear response, with a classical Monte Carlo", "program": "The DFT code and UppASD 6.0.2"}, "notes": ["These values belong to the calculated collinear order, which may well not be the real one, and another order would have others.", "The spins are turned slightly, with all the electrons free to relax, and the energy is mapped on E = −Σ J e·e over pairs of unit vectors, so a positive J favours parallel spins.", "The model leaves out anisotropy, which can hold a collinear order against a small gain.", "The Curie–Weiss temperature is much rougher than an ordering temperature, and can have the wrong sign where couplings compete.", "A coupling's neighbours are the number of such pairs that an atom of its first site has, on average.", "An element's sites are numbered as they come in the structure.", "The values leave out spin–orbit coupling.", "The remaining notes are on the crystal's structure and ground state.", "Without a U, r²SCAN+rVV10 can turn an insulating oxide or halide with moments into a metal.", "r²SCAN+rVV10 can give a metal moments that are too large, or that the real one lacks, and can choose the wrong order."], "caution": "Some of these results are doubtful; see the notes after them.", "values": {"curie_temperature_K": null, "mean_field_temperature_K": 147, "curie_weiss_temperature_K": 146, "model_keeps_the_order": false, "magnon_bandwidth_meV": null, "mean_spins_with_what_they_induce_μB": {"Tc": 3.21}, "chief_couplings": [{"pair": "Tc–Tc", "distance_Å": 4.17, "neighbours": 2, "J_meV": 11.2}, {"pair": "Tc–Tc", "distance_Å": 6.0, "neighbours": 2, "J_meV": 0.07}, {"pair": "Tc–Tc", "distance_Å": 8.34, "neighbours": 2, "J_meV": 6.4}, {"pair": "Tc–Tc", "distance_Å": 8.68, "neighbours": 4, "J_meV": 0.09}, {"pair": "Tc–Tc", "distance_Å": 12.51, "neighbours": 2, "J_meV": 1.3}]}, "structure": {"cell": {"a": 4.169, "b": 12.033, "c": 5.848, "beta": 108.57}, "sites": [["Hg", "4g", 0, 0.3195, 0], ["Tc", "2c", 0, 0, 0.5], ["F", "2d", 0, 0.5, 0.5], ["F", "4h", 0, 0.1589, 0.5], ["F", "4i", 0.1848, 0, 0.8506]], "relaxed_in": "r²SCAN+rVV10", "starting_structure": "a calculated one from the Alexandria database"}, "ground_state": {"method": "r²SCAN+rVV10", "program": "dft", "energy_above_hull_meV_per_atom": 60, "magnetic_order": "ferromagnetic", "kind_of_order_is_decided_in_this_method": false}, "notes_on_the_results": {"notes": ["An oxide or a halide without a gap is often a false metal, whose couplings can be far from the real crystal's.", "In this calculation it is a metal. The moments on F1 (0.10 μB) and F2 (0.14 μB) count as induced, and not as spins. Induced moments are by Hirshfeld's partitioning.", "All of one atom's couplings add up to: Tc +37.8 meV. The model fades them out between 12 and 24 Å, and each sum is of the faded ones, though the chief couplings are given whole.", "Cooled in UppASD, the model ends in another collinear order, 0.03 meV per spin below this order. That gain is 0.2% of the cooled state's energy. In that state the Tc–Tc pairs at 6.37 Å that are parallel in this order have a mean cosine of −0.99, and the Tc–Tc pairs at 8.68 Å that are parallel in this order have a mean cosine of −0.99.", "In a classical Monte Carlo (UppASD) the cooled state orders at 18 K, against 147 K in mean field. Since that state isn't the collinear order that was calculated, only the mean-field figure, which is nearly the same for both, is given as a value. Its couplings of over a twentieth of the strongest join the spins only into chains. The Monte Carlo's figure then rests on what little holds the order together, and on the shape of the sample that was simulated, so it isn't given as a value. Whether and where the real crystal orders would also depend on quantum fluctuations and on the anisotropy, which is left out.", "The response is on a k-mesh of 648 points, with a smearing of 0.1 eV.", "A metal's distant couplings converge slowly. In our test on 142 metals of up to 16 atoms, by the force theorem, a k-mesh 1.5 times as fine, with the couplings faded out by 36 Å, changed the mean-field temperature by a median 1%. It changed those stiffnesses and magnon speeds that we would give as values by a median 3%, and one in ten by over 14%, and it reversed the order's stability against small turns in 9 of the metals.", "The remaining notes are on the crystal's structure and ground state.", "The crystal's relaxation began in space group Cm with 8 atoms in the primitive cell, and ended within 0.03 Å of the higher symmetry of space group C2/m.", "The crystal's strongest bonds, judged by their lengths, formed chains before its relaxation, and now form a three-dimensional network.", "The magnetic order is undecided, since the lowest states are too close to rank with confidence."]}, "run_times": {"this_property": ["r²SCAN single point (8 atoms, 120 k-points, spin-polarised, light settings): 11 s on 4 vCPUs (Intel Xeon).", "r²SCAN single point with exchange couplings (8 atoms, 648 k-points, spin-polarised): 3.4 min on 8 vCPUs (AMD EPYC).", "UppASD, classical Heisenberg Monte Carlo temperature scan with the model's ground state (1 spin and 208 couplings per cell, supercells of some thousands of spins): 3.6 min on 2 vCPUs (AMD EPYC).", "Together these used 35 vCPU-minutes."]}}